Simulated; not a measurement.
{"series": "Adsorption of the hydrides of C, N, O and F on bare MgO(100), beyond DFT", "what_changes": "the element", "about": "These values are gathered from the members' own records, and the series may have further members that aren't given here. A pair of members is compared in the methods that have both. The methods disagree on it if two put it in opposite orders, each by more than any stated margin, and it's otherwise too close to tell if one is within that margin. Signs are counted likewise. A percentage is null where the mean size is within the margin. Agreement between methods doesn't show that they're right.", "quantities": [{"quantity": "adsorption energy, in eV", "methods_and_checks": ["Plane-wave PAW DFT, with one adsorbate in a periodic slab's cell. A learned potential proposed the poses, r²SCAN+rVV10 relaxed the best, and the other functionals took its lowest structure, which they relaxed again on metals and left as it was elsewhere, so another form may be lower in them. Each value is for the lowest structure found in which the adsorbate stays whole, counted from the clean slab and the free adsorbate, and is negative for binding. A member that reacted in every start, or in effect in its lowest structure, is missing. Reactions weren't searched for and no barrier was calculated, so a member with no remark on a lower product may be only metastable too. Members can also differ in their cell, as each one's coverage shows, and unlike surfaces in their slab's thickness and in how fully they're ended. The methods beyond DFT are single points on r²SCAN+rVV10's structures. The RPA takes the whole slab and PBEsol's orbitals, and rSE adds renormalised single excitations. A CCSD(T)-corrected value is RPA+rSE's on the slab, or failing that r²SCAN+rVV10's, plus CCSD(T)'s difference from it on a capped cluster."], "members": [{"member": "NH3", "note": "0.7 per nm²; N bonded to the surface's Mg at 2.23 Å; in RPA+rSE its class passed our check against measurements", "RPA+rSE": -0.64, "RPA": -0.54, "r²SCAN+rVV10": -0.67, "rev-vdW-DF2": -0.57, "RPBE-D3": -0.62, "HSE06-D3": -0.68, "ωB97M-V": -0.65}, {"member": "H2O", "note": "0.7 per nm²; O bonded to the surface's Mg at 2.19 Å, hydrogen-bonded; in RPA+rSE its class passed our check against measurements", "RPA+rSE": -0.59, "RPA": -0.47, "r²SCAN+rVV10": -0.65, "rev-vdW-DF2": -0.53, "RPBE-D3": -0.56, "HSE06-D3": -0.64, "ωB97M-V": -0.58}], "agreement": {"margin": 0.05, "all methods": {"on_each_member's_sign": {"agree": 2, "disagree": 0}, "on_each_pair's_order": {"agree": 0, "disagree": 0, "too_close_to_tell": 1}}, "RPA against RPA+rSE": {"on_each_member's_sign": {"agree": 2, "disagree": 0}, "on_each_pair's_order": {"agree": 0, "disagree": 0, "too_close_to_tell": 1}, "mean_difference": 0.11, "mean_absolute_difference_as_percent_of_the_mean_size": 17.9, "mean_absolute_difference_in_changes_between_members_as_percent_of_their_mean_size": 40.0}, "r²SCAN+rVV10 against RPA+rSE": {"on_each_member's_sign": {"agree": 2, "disagree": 0}, "on_each_pair's_order": {"agree": 0, "disagree": 0, "too_close_to_tell": 1}, "mean_difference": -0.045, "mean_absolute_difference_as_percent_of_the_mean_size": 7.3, "mean_absolute_difference_in_changes_between_members_as_percent_of_their_mean_size": 60.0}, "rev-vdW-DF2 against RPA+rSE": {"on_each_member's_sign": {"agree": 2, "disagree": 0}, "on_each_pair's_order": {"agree": 0, "disagree": 0, "too_close_to_tell": 1}, "mean_difference": 0.065, "mean_absolute_difference_as_percent_of_the_mean_size": 10.6, "mean_absolute_difference_in_changes_between_members_as_percent_of_their_mean_size": 20.0}, "RPBE-D3 against RPA+rSE": {"on_each_member's_sign": {"agree": 2, "disagree": 0}, "on_each_pair's_order": {"agree": 0, "disagree": 0, "too_close_to_tell": 1}, "mean_difference": 0.025, "mean_absolute_difference_as_percent_of_the_mean_size": 4.1, "mean_absolute_difference_in_changes_between_members_as_percent_of_their_mean_size": 20.0}, "HSE06-D3 against RPA+rSE": {"on_each_member's_sign": {"agree": 2, "disagree": 0}, "on_each_pair's_order": {"agree": 0, "disagree": 0, "too_close_to_tell": 1}, "mean_difference": -0.045, "mean_absolute_difference_as_percent_of_the_mean_size": 7.3, "mean_absolute_difference_in_changes_between_members_as_percent_of_their_mean_size": 20.0}, "ωB97M-V against RPA+rSE": {"on_each_member's_sign": {"agree": 2, "disagree": 0}, "on_each_pair's_order": {"agree": 0, "disagree": 0, "too_close_to_tell": 1}, "mean_difference": 0.0, "mean_absolute_difference_as_percent_of_the_mean_size": 1.6, "mean_absolute_difference_in_changes_between_members_as_percent_of_their_mean_size": 40.0}}}]}